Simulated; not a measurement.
{"formula": "Sc4SbTe3", "space_group": "I4/mmm", "property": "plasma frequency and Fermi velocity", "method": {"name": "r²SCAN+rVV10", "program": "The DFT code and BoltzTraP2 26.3.1", "known_error": "In our tests on 28 metals, its plasma frequencies missed the measured ones by 13% in the median and were mostly too high, most of all in the magnets Fe and FeSn, at 1.7 and 2.6 times the measured."}, "notes": ["BoltzTraP2 interpolated the bands from 278 irreducible k-points. The sums over the Fermi surface are at 300 K, without spin–orbit coupling. The plasma frequency is Drude's, unscreened. All electrons are taken to have one mean free path λ, which isn't calculated. Correlations that make electrons heavier are left out."], "values": {"plasma_frequency_eV": 4.08, "rms_fermi_velocity_1e5_m_per_s": 5.32, "resistivity_times_mean_free_path_1e-16_ohm_m2": 16.5, "lowest_plasma_frequency_eV": 2.72, "highest_plasma_frequency_eV": 4.61, "resistivity_times_mean_free_path_along_best_axis_1e-16_ohm_m2": 13.3, "resistivity_times_mean_free_path_along_worst_axis_1e-16_ohm_m2": 31.9}, "structure": {"cell": {"a": 5.857, "c": 11.736}, "sites": [["Sc", "4c", 0, 0.5, 0], ["Sc", "4e", 0, 0, 0.2422], ["Sb", "2a", 0, 0, 0], ["Te", "2b", 0, 0, 0.5], ["Te", "4d", 0, 0.5, 0.25]], "relaxed_in": "r²SCAN+rVV10", "starting_structure": "a calculated one from the Alexandria database"}, "ground_state": {"method": "r²SCAN+rVV10", "program": "dft", "energy_above_hull_meV_per_atom": 50, "magnetic_order": "none"}, "notes_on_the_results": {"notes": ["The plasma frequency is 4.61 eV in the ab plane and 2.72 along c, with a root mean square of 4.08. On their own k-mesh, these sums have 0.57 states per eV and atom at the Fermi level.", "The resistivity times λ is 13.3 × 10⁻¹⁶ Ω m² in the ab plane and 31.9 along c, with a harmonic mean of 16.5."]}, "run_times": {"this_property": ["r²SCAN+rVV10 single point with band energies (8 atoms, 245 k-points, bands at 46 k-points): 14 s on 4 vCPUs (AMD EPYC).", "r²SCAN+rVV10 single point with band energies, 4 runs (8 atoms, 245 k-points): from 8 s (bands at 105 k-points) to 13 s (bands at 278 k-points) on 16 vCPUs (AMD EPYC), summing to 44 s.", "BoltzTraP2, band interpolation and Boltzmann transport, 3 runs (8 atoms): from 5 s (6 bands, 46 irreducible k-points) to 6 s (7 bands, 105 irreducible k-points) on 4 vCPUs (AMD EPYC), summing to 16 s.", "Together these used 14 vCPU-minutes."]}}